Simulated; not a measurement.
{"formula": "In3AsTe3", "space_group": "Cm", "property": "second-order optical susceptibility", "method": {"name": "r²SCAN perturbation theory to third order, for the electrons at low frequency with the ions held, on the structure from r²SCAN+rVV10", "program": "The DFT code, with our own scripts for the figures over directions", "known_error": "The error of these figures isn't known, since our tests against measurement counted no such run."}, "notes": ["The response has local fields but no excitons, and keeps r²SCAN's own gap, which is about 0.1 eV on its k-mesh, though a mesh can miss the band edges.", "If spin–orbit coupling, which this response leaves out, makes the real gap narrower than r²SCAN's is without it, the electrons' response is probably larger, and if it closes or inverts the gap these values don't hold.", "The remaining notes are on the crystal's structure and ground state.", "The ground state's two gaps alone don't show whether spin–orbit coupling has inverted the bands."], "caution": "Some of these results are doubtful; see the notes after them.", "structure": {"cell": {"a": 14.467, "b": 4.343, "c": 7.574, "beta": 99.51}, "sites": [["In", "2a", 0, 0, 0], ["In", "2a", 0.2426, 0, 0.774], ["In", "2a", 0.4942, 0, 0.5207], ["As", "2a", 0.4293, 0, 0.8245], ["Te", "2a", 0.1902, 0, 0.1027], ["Te", "2a", 0.6894, 0, 0.5347], ["Te", "2a", 0.9116, 0, 0.3126]], "relaxed_in": "r²SCAN+rVV10", "starting_structure": "a calculated one, made by putting other elements into a structure from the Materials Project or the Crystallography Open Database and relaxing it with the learned potential PET-OMat"}, "values": {"powder_d_pm_per_V": null, "largest_d_with_pump_and_harmonic_polarised_alike_pm_per_V": null}, "ground_state": {"method": "r²SCAN+rVV10", "program": "dft", "energy_above_hull_meV_per_atom": 9, "magnetic_order": "none"}, "notes_on_the_results": {"notes": ["This run failed a check, so its figures are only in these notes, as calculated, and aren't given as values. In r²SCAN+rVV10 the gap is only 0.11 eV, under our limit of 0.3 eV, below which a response of third order may be far off. In r²SCAN+rVV10 the least direct gap is only 0.11 eV, under our limit of 0.7 eV, below which a response of third order depends strongly on the gap, and may not be converged.", "d = χ⁽²⁾/2 in pm/V, with x along a, y along b and z normal to both: d₃₂ = −1310, d₁₂ = −958, d₃₃ = −261, d₁₃ = −260, d₁₁ = −74.6, d₃₁ = −22.2, and symmetry gives the rest.", "Kurtz and Perry's root mean square over orientations, as for a powder, is 1111 pm/V. With the pump and its harmonic polarised alike, d reaches 1972 pm/V, at θ = 60° from z and φ = 66° from x.", "The electrons' refractive index at low frequency is 3.221 for light polarised at θ = 63° from z and φ = 180° from x; 3.250 at θ = 27° from z and φ = 0° from x; 3.468 along b (x lies along a, and z is normal to a and b). Miller's ratio, the powder's d over the cube of the mean susceptibility of 9.99, is 1.114 pm/V. The run bounds its own numerical error at 1.96 pm/V in an entry of d.", "The remaining notes are on the crystal's structure and ground state.", "In r²SCAN+rVV10, a gap as narrow as this crystal's is often half the real one, or less."]}, "run_times": {"this_property": ["r²SCAN DFPT Raman tensors and χ⁽²⁾ with their ground state (7 atoms, 108 k-points, 1,176-point k-mesh for the density and further k-points of its own for the field's response): 27 min on 16 vCPUs (AMD EPYC)."]}}